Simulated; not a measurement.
{"formula": "InAs", "space_group": "F-43m", "property": "point defect", "of": {"defect": "Ta on In's site"}, "method": {"name": "HSE06 supercell at one k-point, with the atoms relaxed from where r²SCAN+rVV10 left them after a search in PBEsol, and corrected for its size, with r²SCAN+rVV10's changes of energy in a larger supercell of 128 atoms", "program": "VASP 6.6.1, with our DFT code for the band gap and the permittivities, our DFT code for the step to the valence-band top, and pydefect 0.10.1 for the correction", "known_error": "Twelve levels of V to Ni in five semiconductors, none an oxide or halide, lay 0.2 eV too near the valence band on average and up to 0.75; those tests had no larger supercell, no relaxation in the hybrid and no 4d or 5d guest. This method failed a later check on impurities in Ge, which was that check's only host with a gap under 1 eV. It missed 9 of 19 measured levels, and we allowed at most a fifth. With each missed one put at a band edge, it was off by 31% of the gap on average, and a guess of mid-gap by 24%. That leaves out 11 more, which it hadn't settled or hadn't been run for. Any check of this hybrid's levels against measurement, here or in the notes, used r²SCAN's step from the supercell's highest filled level to the valence-band top. None was repeated with the hybrid's own step, which is used here. That step is calculated in our DFT code, and is taken to be the same in VASP."}, "notes": ["Charges from +2 to −4 were calculated, in a supercell of 54 atoms whose images lie 12.9 Å apart. There, at one mean-value k-point, away from Γ, VASP relaxed 28 defect structures with PBEsol, and then, with r²SCAN+rVV10, the best at each charge that the defect held. A relaxation stops, often at its first step in the second functional, once it is predicted to gain under 4 meV more in the first or 8 meV in the second, and that gain is counted. One that runs out of steps may have up to 50 meV left. The size correction (after Kumagai and Oba) uses a static permittivity of 14.9, from our DFT code's perturbation theory with r²SCAN. That functional gives this crystal a direct gap of only 0.15 eV, so the permittivity is a rough one, from a coarse k-mesh that avoids the points of high symmetry.", "Where Ta has a partly filled d or f shell, its levels are less sure, since its starting structures and spins come from semilocal functionals, and a hybrid too can misplace such a shell.", "Each charge's spin was chosen at a k-point that splits degenerate levels, and in PBEsol unless another came close there, so a higher one may be the true one. Only the nearest neighbours are listed, so longer bonds may be left out.", "Spin–orbit coupling is left out, though it is strong in the 5d shell of Ta, so any level or spin that involves that shell is less sure."], "caution": "Some of these results are doubtful; see the notes after them.", "structure": {"cell": {"a": 6.082}, "sites": [["In", "4a", 0, 0, 0], ["As", "4c", 0.25, 0.25, 0.25]], "relaxed_in": "r²SCAN+rVV10", "starting_structure": "a measured one from the Crystallography Open Database"}, "values": {"host_band_gap_eV": 0.43, "stable_charges": [2, 1, 0], "further_charges_may_be_stable": true, "transition_levels": [{"charges": "+2/+1", "above_valence_band_eV": 0.33, "below_conduction_band_eV": 0.1}, {"charges": "+1/0", "above_valence_band_eV": null, "below_conduction_band_eV": null}]}, "ground_state": {"method": "r²SCAN+rVV10", "program": "our DFT code", "energy_above_hull_meV_per_atom": 0, "magnetic_order": "none"}, "notes_on_the_results": {"notes": ["VASP then relaxed the perfect cell and eight of the defect's structures in HSE06, on the same lattice but without dispersion forces. The perfect cell's atoms hardly moved. The valence-band top is the perfect cell's highest level, moved by HSE06's own step from its k-point to the true top, and the gap of 0.4 eV is HSE06's by our DFT code. The step from the perfect cell's highest filled level to the valence-band top is 0.16 eV, by two HSE06 runs in our DFT code on r²SCAN+rVV10's structures: the perfect supercell at its one k-point, and the crystal's own cell on a k-mesh. Having only one k-point shifts that level, usually downwards through the exact exchange, and counting the step from it cancels that error.", "With r²SCAN+rVV10, VASP also relaxed the states that are stable or nearly so in a larger supercell, of 128 atoms whose images lie 17.2 Å apart, and corrected them likewise. That changed their energies by −0.03 eV at +2, 0.00 eV at +1 and +0.01 eV at 0. HSE06 wasn't run in that cell, and its energies at those charges are given the same changes.", "As the Fermi level rises through the gap, the defect's charge goes from +2 to +1, then 0. (+2/+1) lies 0.33 eV above the valence-band top and 0.10 eV below the conduction-band bottom. (+1/0) isn't settled: at a charge of 0, a further electron may well be held like the one before it, but this method can't show by how much. It isn't known whether the defect can turn negative.", "Counting from the valence-band top, the study from r²SCAN+rVV10's energies, in the same gap, has (+2/+1) at 0.36 eV; (+1/0) not settled.", "At a charge of +2, it has 4 As at 2.48 to 2.51 Å, where In had 4 As at 2.63 Å. At a charge of +1, with one unpaired electron and 76% of the atoms' spin on one Ta, it has 4 As at 2.53 Å, where In had 4 As at 2.63 Å.", "The defect's own relaxation in HSE06 gained 0.01 eV at +2, 0.00 eV at +1, 0.00 eV at 0, 0.00 eV at −1, 0.00 eV at −2, 0.00 eV at −3 and 0.01 eV at −4.", "These further numbers aren't settled. By HSE06's own states, at +2, +1, 0, −1, −2, −3 and −4, (+1/0) lies 0.24 eV inside the conduction band.", "The functionals r²SCAN+rVV10, HSE06 and DD-RSH-CAM agree that this defect can turn positive (a donor level), and that it is stable at a charge of +2, +1 and 0. A level counts here however deep it is, and needn't dope the crystal. Further charges may be stable in each. The one level that can be compared is (+2/+1): r²SCAN+rVV10, HSE06 and DD-RSH-CAM put it 84%, 77% and 72% of the way up their gaps, and differ by 12% of the gap. Levels that aren't settled in r²SCAN+rVV10, HSE06 or DD-RSH-CAM are left out of this comparison, and the functionals may differ more on those. These results aren't independent: each hybrid starts from r²SCAN+rVV10's structures and spins and tries no other charge, and r²SCAN+rVV10 takes HSE06's band edges.", "The remaining notes are on the crystal's structure and ground state.", "In r²SCAN+rVV10, a gap as narrow as this crystal's is often half the real one, or less."]}, "run_times": {"this_property": ["Our DFT code, r²SCAN single point, 2 runs (2 atoms): 2 s (6×6×6 k-mesh) and 6 s (9×9×9 k-mesh) on 4 vCPUs (AMD EPYC 9R45).", "Our DFT code, r²SCAN single point with band energies, 4 runs (2 atoms, 7×7×7 k-mesh): from 3 s (bands at 2 k-points) to 5 s (bands at 4 k-points) on 4 vCPUs, summing to 16 s.", "Our DFT code, HSE06 single point with band energies, 2 runs (2 atoms, 7×7×7 k-mesh): 5 s (bands at 1 k-point) and 17 s (bands at 2 k-points) on 16 vCPUs (AMD EPYC).", "Our DFT code, r²SCAN DFPT permittivity and Born charges with their ground state (2 atoms, 5×5×5 k-mesh): 16 s on 4 vCPUs (Intel Xeon Platinum 8488C).", "Our DFT code, r²SCAN DFPT Γ-point phonons with their ground state (2 atoms, 5×5×5 k-mesh): 31 s on 4 vCPUs (Intel Xeon Platinum 8259CL).", "pydefect, finite-size charge corrections, 44 runs: 2 to 4 s each on 4 vCPUs, summing to 2.1 min.", "Our DFT code, HSE06 single point of the perfect supercell for the step to the valence-band top (54 atoms, 1 k-point): 71 s on 16 vCPUs (Intel Xeon).", "Our DFT code, HSE06 single point with band edges for the step to the valence-band top (2 atoms, 392 k-points): 26 s on 16 vCPUs (Intel Xeon).", "Its runs, timed or not, include those on the perfect crystal, and the semilocal search for the defect's structures."]}}